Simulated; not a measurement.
{"formula": "Nb8V2W", "space_group": "C2/m", "property": "plasma frequency and Fermi velocity", "method": {"name": "r²SCAN", "program": "The DFT code and BoltzTraP2 26.3.1", "known_error": "In our tests on 28 metals, its plasma frequencies missed the measured ones by 13% in the median and were mostly too high, most of all in the magnets Fe and FeSn, at 1.7 and 2.6 times the measured."}, "notes": ["BoltzTraP2 interpolated the bands from 8768 irreducible k-points. The sums over the Fermi surface are at 300 K, without spin–orbit coupling. The plasma frequency is Drude's, unscreened. All electrons are taken to have one mean free path λ, which isn't calculated. Correlations that make electrons heavier are left out.", "These are the figures of the magnetic order that is given, and can change much with that order.", "The remaining notes are on the crystal's structure and ground state.", "A non-collinear magnetic order, of which none was calculated, may be lower.", "r²SCAN can give a metal moments that are too large, or that the real one lacks, and can choose the wrong order."], "caution": "Some of these results are doubtful; see the notes after them.", "structure": {"cell": {"a": 15.343, "b": 4.539, "c": 5.415, "beta": 89.65}, "sites": [["Nb", "4i", 0.0933, 0, 0.4462], ["Nb", "4i", 0.1828, 0, 0.9035], ["Nb", "4i", 0.3609, 0, 0.8149], ["Nb", "4i", 0.4541, 0, 0.2674], ["V", "4i", 0.2725, 0, 0.3687], ["W", "2a", 0, 0, 0]], "relaxed_in": "r²SCAN", "starting_structure": "a calculated one from the Alexandria database"}, "values": {"plasma_frequency_eV": 3.65, "rms_fermi_velocity_1e5_m_per_s": 2.88, "resistivity_times_mean_free_path_1e-16_ohm_m2": 11.8, "lowest_plasma_frequency_eV": 3.3, "highest_plasma_frequency_eV": 4.07, "resistivity_times_mean_free_path_along_best_axis_1e-16_ohm_m2": 9.81, "resistivity_times_mean_free_path_along_worst_axis_1e-16_ohm_m2": 14.5}, "ground_state": {"method": "r²SCAN", "program": "dft", "energy_above_hull_meV_per_atom": 53, "magnetic_order": "antiferromagnetic"}, "notes_on_the_results": {"notes": ["The plasma frequency is 4.07 eV at 5° from a, 3.53 along b and 3.30 at 5° from the normal to the ab plane, with a root mean square of 3.65. On their own k-mesh, these sums have 1.06 states per eV and atom at the Fermi level.", "The resistivity times λ is 9.81 × 10⁻¹⁶ Ω m² at 5° from a, 12.0 along b and 14.5 at 5° from the normal to the ab plane, with a harmonic mean of 11.8.", "These figures aren't quite converged: between the two densest k-meshes that were used, the lowest, the middle and the highest plasma frequency differ by 0.12, 0.15 and 0.10 eV, and their root mean square by 3%."]}, "run_times": {"this_property": ["r²SCAN single point with band energies, 48 runs (22 atoms, 288 k-points, spin-polarised): from 86 s (bands at 69 k-points) to 3.5 min (bands at 320 k-points) on 16 vCPUs (AMD EPYC), summing to 1.8 h.", "BoltzTraP2, band interpolation and Boltzmann transport, 5 runs (22 atoms): from 7 s (40 bands, 69 irreducible k-points) to 66 s (42 bands, 2,973 irreducible k-points) on 4 vCPUs (AMD EPYC), summing to 1.8 min.", "BoltzTraP2, band interpolation and Boltzmann transport (22 atoms, 42 bands, 8,768 irreducible k-points): 3.3 min on 32 vCPUs (AMD EPYC).", "Together these used 31 vCPU-hours."]}}